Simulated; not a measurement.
{"formula": "Y2Zn2In", "space_group": "Cmmm", "property": "orbital make-up of the electronic states", "method": {"name": "r²SCAN, with Löwdin's projections of the states", "program": "our DFT code", "known_error": "In our tests on 61 crystals, our DFT code and VASP agreed within 0.05 eV on a centre and 1 point on a share nine times in ten, but another choice of orbitals often changes a share by 10 to 60% of itself, and typically moves a centre by 0.1 eV, or by 0.3 for an early metal's d and 0.7 for a metal's p."}, "notes": ["Our DFT code projects the states on free atoms' orbitals, made orthogonal by Löwdin's method, and our own script averages over energy, so counts and shares are approximate.", "A shell's centre is the mean energy of the middle 80% of its filled states, over all its element's atoms, and its marks are the means around their 10% and 90% points. Its count includes its share of the bonds, so a formally empty shell has one too.", "In our tests against measurement (in arXiv:1505.05245 and arXiv:2007.11150), r²SCAN put the d states of Zn and Cd 1.6 to 3.2 eV too high.", "Energies are from the Fermi level, and states are counted down to −17 eV. A shell may have gaps between its marks, so its centre is a mean and needn't be a level. Weight in a distant band can pull a mark far out, and the centre too.", "Densities of states are of both spins, and are converged to about 5%, except beside narrow peaks and in dips. Those at the Fermi level are averaged over about 0.1 eV, so beside a steep edge they take in its tail.", "The rest of the states lies in shells that aren't named, such as most elements' outer s, or in no orbital, as between the atoms. Most metals' empty p shells aren't projected on, so their neighbours' counts and shares take in part of that weight.", "The d shell of Y is wide enough to take in part of the neighbours' states, so its weight in the filled states and at the Fermi level can be too high.", "These states are calculated without spin–orbit coupling, which would split In 5p."], "values": {"filled_shells": {"Y 4d": {"electrons_per_atom": 2.4, "centre_eV": -1.8, "lower_mark_eV": -5.6, "upper_mark_eV": -0.2}, "Zn 3d": {"electrons_per_atom": 9.9, "centre_eV": -7.35, "lower_mark_eV": -7.7, "upper_mark_eV": -7.0}, "In 5s": {"electrons_per_atom": 1.2, "centre_eV": -5.69, "lower_mark_eV": -7.5, "upper_mark_eV": -2.7}, "In 5p": {"electrons_per_atom": 2.6, "centre_eV": -2.01, "lower_mark_eV": -5.2, "upper_mark_eV": -0.5}}, "states_at_the_fermi_level_per_eV_per_atom": 0.71, "mean_states_per_eV_per_atom_in_ranges_from_the_fermi_level": {"−1.5 to 0 eV": 0.65, "−0.3 to 0 eV": 0.76, "0 to 0.3 eV": 0.74, "0 to 1.5 eV": 0.53}, "shares_at_the_fermi_level_percent": {"Y 4d": 69, "In 5p": 11, "Zn 3d": 1, "In 5s": 1, "the rest": 18}, "states_at_the_fermi_level_per_eV_per_atom_of_its_element": {"Y 4d": 1.23, "Zn 3d": 0.018, "In 5s": 0.023, "In 5p": 0.4}}, "structure": {"cell": {"a": 4.366, "b": 14.084, "c": 3.667}, "sites": [["Y", "4i", 0, 0.1267, 0], ["Zn", "4j", 0, 0.2962, 0.5], ["In", "2c", 0.5, 0, 0.5]], "relaxed_in": "r²SCAN", "starting_structure": "a calculated one from the Alexandria database"}, "ground_state": {"method": "r²SCAN", "program": "our DFT code", "energy_above_hull_meV_per_atom": 17, "magnetic_order": "none"}, "notes_on_the_results": {"notes": ["Within 1.5 eV of the Fermi level the density of states, per eV and atom and averaged over about 0.1 eV, is highest (1.01) at the upper end of that range. Within 1.5 eV of the Fermi level it is lowest (0.20) at +0.95 eV."]}, "run_times": {"this_property": ["Our DFT code, r²SCAN single point with density of states (5 atoms, 810 k-points, 4,608-point k-mesh for the density of states): 21 s on 16 vCPUs (AMD EPYC)."]}}